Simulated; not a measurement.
{"formula": "SrPbHg2F8", "space_group": "I-4m2", "property": "effective masses", "method": {"name": "r²SCAN without spin–orbit coupling or phonons, as the bare bands' conductivity masses, averaged over each edge's carriers at 300 K", "program": "The DFT code and BoltzTraP2 26.3.1", "known_error": "We have no test on bands as narrow as its holes', whose masses depend strongly on the functional, and whose real carriers often hop as small polarons, while in our tests the electrons' masses of 12 semiconductors were 8% off HSE06's."}, "notes": ["A carrier's mass is the harmonic mean over directions.", "The distance to the next band is the least at one k-point, among the states within 0.1 eV of the edge.", "Spin–orbit coupling on its heavy atoms can change the masses markedly.", "Values are capped at 50 mₑ. A heavier mass is only rough, and the interpolation's noise can make it far too light.", "Coordinates of k are in the reciprocal axes of the conventional cell.", "The remaining notes are on the crystal's structure and ground state.", "Without spin–orbit coupling, the gap in r²SCAN of a halide of Tl or Pb is typically about 10% too narrow."], "structure": {"cell": {"a": 5.707, "c": 11.354}, "sites": [["Sr", "2a", 0, 0, 0], ["Pb", "2c", 0, 0.5, 0.25], ["Hg", "2b", 0, 0, 0.5], ["Hg", "2d", 0, 0.5, 0.75], ["F", "16j", 0.2387, 0.252, 0.624]], "relaxed_in": "r²SCAN", "starting_structure": "a calculated one from the Alexandria database"}, "values": {"electron_mass_mₑ": 2.2, "electron_masses_by_direction_mₑ": {"in the ab plane": 2.4, "along c": 1.8}, "electron_density_of_states_mass_mₑ": 2.3, "effective_density_of_conduction_states_at_300_K_per_cm3": 8.7e+19, "conduction_bottom_at": "Γ", "distance_to_the_next_conduction_band_eV": 1.66, "hole_mass_mₑ": 3.2, "hole_masses_by_direction_mₑ": {"in the ab plane": 2.1, "along c": "over 50"}, "hole_density_of_states_mass_mₑ": 5.9, "effective_density_of_valence_states_at_300_K_per_cm3": 3.6e+20, "valence_top_at": "zone-boundary point k = (0.5, 0.5, 0.5)", "distance_to_the_next_valence_band_eV": 1.09}, "ground_state": {"method": "r²SCAN", "program": "dft", "energy_above_hull_meV_per_atom": 5, "magnetic_order": "none"}, "notes_on_the_results": {"notes": ["Holes, whose edge lies at the zone-boundary point k = (0.5, 0.5, 0.5): 2.12 mₑ in the ab plane and 110 along c, with a harmonic mean of 3.15. Their density-of-states mass, with all bands and valleys, is 5.86 mₑ. At the edge's own wavevector, the next band lies 1.22 eV lower. Among the states within 0.1 eV of the edge, that vertical distance falls to about 1.09 eV."]}, "run_times": {"this_property": ["r²SCAN single point with band energies, 2 runs (12 atoms, 75 k-points): 15 s (bands at 38 k-points) and 27 s (bands at 68 k-points) on 4 vCPUs (Intel Xeon).", "r²SCAN single point with band energies, 3 runs (12 atoms, 75 k-points): from 24 s (bands at 199 k-points) to 32 s (bands at 320 k-points) on 16 vCPUs (Intel Xeon), summing to 82 s.", "BoltzTraP2, band interpolation and Boltzmann transport (12 atoms, 2 bands, 265 irreducible k-points): 3 s on 4 vCPUs (Intel Xeon).", "Together these used 25 vCPU-minutes."]}}